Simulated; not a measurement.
{"property": "migration barrier, by several methods", "host": "BN", "host_structure": "zinc-blende", "defect": "interstitial H", "charge": -1, "unpaired_electrons": 0, "definition": "The highest point of the lowest path that was found on which the guest can travel without end in at least one direction, counted from the defect's lowest form (a form is a relaxed local minimum), at a fixed charge and spin. As for diffusion in equilibrium, the path needn't pass through that form, though a guest that starts there has to get out of it first. The guest may take a host atom's site while that atom stays beside it (within 3.3 Å for the lowest form, unless the path has a lower one, and about 4.7 Å on the way, or 0.3 Å more in the larger cell). It leaves out the energy to form the defect, and any trapping at others. That path is r²SCAN's, for travel in all three dimensions. A rough first look in r²SCAN tried the charges +1 and −1. This one was taken as the lowest of those over part of the gap. It needn't be the stable one at a given Fermi level.", "in_every_method": "The structures are r²SCAN's, in fixed supercells on the host's r²SCAN lattice, and the other methods' values are at those. A method shares the doubts of those that it builds on. There is no zero-point, thermal or spin–orbit term, and the two functionals have no added dispersion term. The values are for supercells with no spin polarisation, and a state with opposite moments on two parts of the defect can be lower. A charged cell has a uniform background, and no correction, which would nearly cancel in a barrier.", "check_against_measurements": "Only the two functionals were set against measurements of anything like this defect. The search can miss a lower form or path, which no later method would mend, and a measured barrier can include trapping or be along a harder direction.", "methods": [{"method": "r²SCAN", "program": "dft", "how": "Plane-wave PAW DFT, on the host's r²SCAN lattice, with the supercell fixed and all atoms free. Forms were relaxed from many starts and joined by climbing-image elastic bands, in r²SCAN at 420 eV, in 128 sites with one mean-value k-point. The search then went on from its low forms and hops in 432 sites with the Γ point. In all it took 65 relaxations and 78 bands in r²SCAN. r²SCAN's barrier is from single points on the deciding structures, at 520 eV with one mean-value k-point. Those runs were made earlier, and aren't among the times below.", "known_error": "It missed 10 loosely measured barriers of interstitials, most in nitrides, by 0.43 eV on average (at worst 1.15 too low).", "barrier_eV": 1.38}, {"method": "HSE06", "program": "dft", "how": "r²SCAN's value, plus the change from r²SCAN to HSE06 in self-consistent single points, in 128 sites at 520 eV with one mean-value k-point.", "known_error": "With its own structures it did about as well as r²SCAN on those.", "barrier_eV": 1.37}, {"method": "RPA+ on r²SCAN's orbitals", "program": "dft", "how": "r²SCAN's value, plus the change from r²SCAN to exact exchange with random-phase correlation and a local short-range correction, evaluated once on r²SCAN's orbitals. That is for the whole cell of 128 sites at 500 eV, without the cores' correlation, at the one k-point (½, ½, 0).", "known_error": "It wasn't checked on this sort of defect, and was no nearer than r²SCAN to other guests' measured barriers. Another k-point moved its change by up to 0.24 eV in a test with a small gap, and by 0.03 or less in four others.", "barrier_eV": 1.41, "each_run_with_its_scf": ["14.1 minutes on 32 vCPUs, with 21 GiB", "13.3 minutes on 32 vCPUs, with 21 GiB"]}, {"method": "RPA+ on HSE06's orbitals", "program": "dft", "how": "HSE06's value, plus the change from HSE06 to exact exchange with random-phase correlation and a local short-range correction, evaluated once on HSE06's orbitals. That is for the whole cell of 128 sites at 500 eV, without the cores' correlation, at the one k-point (½, ½, 0).", "known_error": "It wasn't checked on this sort of defect, and was no nearer than r²SCAN to other guests' measured barriers. Other k-points moved its change by up to 0.05 eV in five hops in Si and Ge.", "barrier_eV": 1.42, "each_run_with_its_scf": ["12.9 minutes on 32 vCPUs, with 27 GiB", "16.1 minutes on 32 vCPUs, with 27 GiB"]}, {"method": "CCSD(T) embedded in RPA+", "program": "dft", "how": "The value in RPA+ on HSE06's orbitals, plus the change when coupled cluster with singles, doubles and perturbative triples replaces it for 58 electrons on and around 1 H, 6 B and 7 N, in the same cell and at the same k-point. It keeps about 8 to 11 virtual natural orbitals for each occupied one, with an MP2 correction for more. The rest of the crystal stays in RPA+.", "known_error": "It wasn't checked on this sort of defect, and was no nearer than r²SCAN to other guests' measured barriers. A larger region or more virtual orbitals moved it by up to 0.03 eV in five simple closed-shell hops.", "barrier_eV": 1.42, "each_run_with_its_scf_and_rpa": ["37.9 minutes on 32 vCPUs, with 36 GiB", "33.0 minutes on 32 vCPUs, with 35 GiB"]}], "warnings_in_those_runs": {"correlation_precision": "With these settings, the correlated method runs partly below double precision."}, "structures": {"about": "r²SCAN's places in the smaller cell, in Å, of the atoms near the change, at the minimum and then at the saddle, where like atoms are paired by nearness. The saddle needn't lie beside the minimum, so the arrows needn't show a single hop, and an atom's periodic image may be nearer to the guest than the place that is shown. A star marks CCSD(T)'s region.", "unit_cell_ang": [[3.61, 0.0, 0.0], [0.0, 3.61, 0.0], [0.0, 0.0, 3.61]], "supercell_ang": [[0.0, 7.219, 7.219], [7.219, 0.0, 7.219], [7.219, 7.219, 0.0]], "atoms": ["H* 0.00 0.00 0.00 → -0.76 -0.28 -0.25", "B* -0.68 -0.68 -0.68 → -0.58 -1.03 -1.02", "N* -1.86 0.04 0.04 → -2.10 0.24 0.23", "B* -0.89 0.92 0.92 → -0.99 0.94 0.94", "B* 0.92 -0.89 0.92 → 0.92 -0.91 0.90", "B* 0.92 0.92 -0.89 → 0.91 0.90 -0.91", "N* 0.05 0.04 -1.87 → 0.12 0.00 -1.91", "N* 0.05 -1.87 0.04 → 0.13 -1.91 -0.01", "N* 0.02 1.87 0.02 → -0.01 1.80 0.00", "N* 0.02 0.02 1.87 → -0.01 0.00 1.80", "N* 1.87 0.02 0.01 → 1.82 0.00 0.00", "N* -1.82 -1.82 -1.83 → -1.75 -1.78 -1.78", "B* -2.71 -0.88 0.91 → -2.75 -0.82 0.94", "B* -2.71 0.91 -0.88 → -2.75 0.94 -0.83", "B -0.88 -2.71 0.91 → -0.86 -2.69 0.90", "B -0.88 0.91 -2.71 → -0.87 0.90 -2.69", "N -1.79 -1.79 1.82 → -1.78 -1.78 1.80", "N -1.79 1.82 -1.79 → -1.78 1.81 -1.78", "B 0.91 -2.71 -0.89 → 0.97 -2.75 -0.89", "B 0.91 -0.88 -2.71 → 0.97 -0.89 -2.75", "B -0.88 -0.89 2.73 → -0.89 -0.89 2.71", "B -0.88 2.73 -0.89 → -0.90 2.71 -0.89", "B 2.73 -0.89 -0.89 → 2.73 -0.90 -0.90", "B 0.92 2.73 0.92 → 0.90 2.70 0.91", "B 0.92 0.92 2.73 → 0.90 0.90 2.70", "B 2.74 0.92 0.92 → 2.72 0.91 0.91", "B -2.67 -2.68 -0.91 → -2.67 -2.66 -0.87", "N 1.82 -1.79 -1.79 → 1.86 -1.81 -1.81", "B -2.67 -0.91 -2.68 → -2.67 -0.87 -2.66", "N -1.79 1.83 1.83 → -1.81 1.87 1.87", "N 1.83 -1.79 1.83 → 1.83 -1.79 1.83", "N 1.83 1.83 -1.79 → 1.83 1.83 -1.79", "N 1.82 1.82 1.82 → 1.81 1.81 1.81", "N -3.60 -1.79 0.01 → -3.61 -1.78 0.02", "N -3.60 0.01 -1.79 → -3.61 0.02 -1.78"]}, "run_times": ["r²SCAN single point, in the DFT code, 2 runs (129 atoms): 7 to 8 s each on 16 vCPUs (AMD EPYC).", "HSE06 single point, in the DFT code, 2 runs (129 atoms): 27 to 28 s each on 16 vCPUs (AMD EPYC).", "RPA+ single point on r²SCAN's orbitals, in the DFT code, 2 runs (129 atoms): 802 to 846 s each on 32 vCPUs (AMD EPYC).", "RPA+ single point on HSE06's orbitals, in the DFT code, 2 runs (129 atoms): 778 to 969 s each on 32 vCPUs (AMD EPYC).", "CCSD(T) within RPA+ single point on HSE06's orbitals, in the DFT code, 2 runs (129 atoms): 1,978 to 2,275 s each on 32 vCPUs (AMD EPYC)."]}